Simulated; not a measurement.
{"formula": "MgInVO4", "space_group": "C2/m", "property": "magnetic ordering temperature, exchange couplings and magnons", "method": {"name": "r²SCAN+U (U = 1 eV on V) fit to collinear orders' energies, with a classical Monte Carlo", "program": "The DFT code and UppASD 6.0.2", "known_error": "On oxides and fluorides with a U it was mostly too low, and came within a quarter of the measured ordering temperature for 7 of 9 in our first test but only 1 of 11 in a second, where it gave 0.1 to 2 times the measured one, and it was far too high for a ferromagnetic iodide."}, "notes": ["The couplings are from the energies of collinear orders, with the relaxed crystal held. 18 runs were made, in cells of up to 56 atoms. The k-meshes have 16 to 30 points.", "The Curie–Weiss temperature is much rougher than an ordering temperature, and can have the wrong sign where couplings compete.", "A coupling's neighbours are the number of such pairs that an atom of its first site has, on average.", "With the same couplings, quantum spins S would have mean-field and Curie–Weiss temperatures (S + 1)/S times as large as these classical ones.", "With a U the couplings and magnons may still be too strong. Classical spins order too low, which can hide that in the temperature.", "The remaining notes are on the crystal's structure and ground state.", "In our tests on oxides, the gap in r²SCAN with a U missed measured ones by 0.5 eV on average, and was about as often too wide as too narrow.", "r²SCAN+U can choose the wrong magnetic order, or give one to a crystal that really has none.", "With a U, an order of the d orbitals can distort a crystal far more than it really does."], "caution": "Some of these results are doubtful; see the notes after them.", "structure": {"cell": {"a": 10.76, "b": 6.043, "c": 6.203, "beta": 125.11}, "sites": [["Mg", "4i", 0.3774, 0, 0.6275], ["In", "2a", 0, 0, 0], ["In", "2c", 0, 0, 0.5], ["V", "4e", 0.25, 0.25, 0], ["O", "4i", 0.2477, 0, 0.7711], ["O", "4i", 0.2498, 0, 0.2227], ["O", "8j", 0.0157, 0.2433, 0.7664]], "relaxed_in": "r²SCAN+U (U = 1 eV on V)", "starting_structure": "a calculated one from the Alexandria database"}, "values": {"neel_temperature_K": 12, "mean_field_temperature_K": 44, "curie_weiss_temperature_K": 35, "model_keeps_the_order": true, "magnon_bandwidth_meV": 22, "fastest_magnon_speed_km_per_s": 1.6, "mean_spins_with_what_they_induce_μB": {"V": 2.0}, "chief_couplings": [{"pair": "V–V", "distance_Å": 3.02, "neighbours": 2, "spins": "parallel", "J_meV": 5.15}, {"pair": "V–V", "distance_Å": 5.39, "neighbours": 2, "spins": "opposed", "J_meV": -0.22}, {"pair": "V–V", "distance_Å": 6.18, "neighbours": 2, "spins": "opposed", "J_meV": -0.34}]}, "ground_state": {"method": "r²SCAN+U", "program": "dft", "energy_above_hull_meV_per_atom": 62, "magnetic_order": "antiferromagnetic"}, "notes_on_the_results": {"notes": ["Those differ slightly, which adds to the error of any difference between the runs, and can by itself fail a check.", "They are fitted to E = −Σ J e·e over pairs of unit vectors, so a positive J favours parallel spins. There are 10 couplings, out to 6.9 Å, which take in those of longer bonds. Of the couplings, 7 are too small to tell from none, and taken as none. The fit misses the energies by 0.27 meV per spin, where those energies span 11 meV per spin. With only 7 of the couplings it misses by 0.35, so the others may be standing in for something else, and the results are rough.", "All of one atom's couplings add up to: V +11.4 meV. In such a sum each counts as positive where it favours this order. In the model, parallel spins lie 1.1 meV per spin above this order, with the structure held.", "In the model this order is stable against every small turn, so no spiral, canting or other order lies lower.", "In one direction its order has next to no stiffness, since its layers or chains are hardly coupled or since couplings cancel, and a lone layer or chain of such spins never quite orders. So the Monte Carlo's figure is only an estimate: the temperature at which the order spreads across the finite sample that was simulated, or across one of its layers. Whether and where the real crystal orders would depend on its anisotropy and on quantum fluctuations, which are left out.", "The magnons are from linear spin-wave theory without anisotropy. The long waves' speed in the slowest direction couldn't be settled.", "The remaining notes are on the crystal's structure and ground state.", "The crystal's structure is within 0.1 Å of space group Imma.", "The crystal's relaxation began in space group Imma with 14 atoms in the primitive cell, and didn't keep that symmetry."]}, "run_times": {"this_property": ["r²SCAN+U single point, 17 runs (spin-polarised): from 9 s (28 atoms, 30 k-points) to 6.4 min (56 atoms, 16 k-points) on 16 vCPUs, summing to 22 min.", "r²SCAN+U single point (56 atoms, 18 k-points, spin-polarised): 11 min on 16 vCPUs (AMD EPYC).", "UppASD, classical Heisenberg Monte Carlo temperature scan with the model's ground state and spin waves (4 spins and 12 couplings per cell, supercells of some thousands of spins): 31 s on 16 vCPUs (Intel Xeon).", "Together these used 8.9 vCPU-hours."]}}